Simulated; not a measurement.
{"step": "Ta(CH3)I4* + H* → TaI4* + CH4*", "face": "Al₃Ta(110)", "about": "Part of a network of reactions for the thermal atomic layer deposition of Al3Ta on itself. The slab was cut from the crystal at rev-vdW-DF2's lattice (a = 3.846, c = 8.550 Å), and is 8.1 Å thick, with its lowest 57% of atoms held and Al outermost. In rev-vdW-DF2 it had the lowest surface energy of 23 endings of 9 low-index faces that aren't polar, each in its smallest cell, at chemical potentials midway between those of the film's equilibria with its two neighbouring solids. In rev-vdW-DF2's tests of this slab with Cl, CO and an adatom, a finer k-mesh than the energies' moved an energy of adsorption by up to 0.01 eV (0.7%), a wider cell (where the site was the same) by 0.01 eV (0.6%), and more held layers by 0.04 eV (2.3%), where the percentages are of those energies' mean size.", "method": "Plane-wave PAW DFT in our DFT code. rev-vdW-DF2 made the structures and vibrations, from starts that learned potentials proposed, and r²SCAN+rVV10, optB88-vdW and RPBE are single points on those structures. optB88-vdW is close kin to rev-vdW-DF2, so their agreement shows little, and RPBE has no dispersion, so it binds large fragments too weakly. A star marks what is adsorbed. Each fragment is alone in its cell on a clean face, where a film that grows is crowded and rough. Energies are electronic, with no zero-point energy unless they say so. The slab is Al66Ta18, with its lowest 48 atoms held, in a cell of 1.40 nm² by 27.5 Å, with a dipole correction. Its k-mesh is 2×2 shifted for structures and 3×3 for energies, which are extrapolated from a Gaussian smearing of 0.2 eV. Each energy had a search for lower electronic states. rev-vdW-DF2's also tested for a magnet, and the other methods have spin only where it found one. Wavenumbers are with the slab held still, so by the reduced mass the stretch of a bond to one of its atoms is too low, by up to about half where that atom is much the lighter. Reactants and products are each at their lowest found, and apart, from runs that aren't among those timed here. Atoms count as bonded within 1.22 times the sum of their covalent radii plus 0.1 Å, and hollows of different stacking aren't told apart.", "search": "The learned potential PET-MAD began 18 scans and 40 guesses with the bonds half made, and refined the lowest, which it also tried at 24 other places. Another learned potential climbed from 32 copies of the lowest tops. DFT tried 3 of the lowest paths, and a lower one may exist. Moves between sites and conformers are taken to be faster than the step. One calculator jumped between all these structures, which is the likely cause of any warning on its trajectory's energy.", "known_errors": ["Against 15 barriers of small molecules on Ru, Rh, Ir and NiAl, derived from measurements (three are those of functionals that match molecular beams, one of them RPBE), the mean absolute error was 0.41 eV (46% of the mean size) in rev-vdW-DF2, 0.50 (55%) in r²SCAN+rVV10, 0.35 (39%) in optB88-vdW and 0.16 (18%) in RPBE. On average rev-vdW-DF2 put the 7 from the gas 0.56 eV (77%) too low, the 5 splittings on the surface 0.29 eV (31%) too low and the 3 recombinations 0.28 eV (22%) too high. In rev-vdW-DF2, 29 differences between them of over 0.2 eV (0.87 on average) were 58% off, and 86% had the right sign. So rev-vdW-DF2 missed our pass mark (0.2 eV and 25%, with differences under 50% off and 85% right in sign). RPBE met it. Trends between faces are barely tested. No measured case had a halogen, a precursor or a large ligand, or was on Mo or a silicide.", "In all 26 whole reactions that were checked against tabulated enthalpies (of metal halides, carbonyls and RuO₄), all four methods put the way from the gaseous precursor to the film too far uphill, by a mean 1.6 to 1.9 eV a molecule (47% to 57% of the mean size). Their spread doesn't show this error, and how it's shared among the steps is unknown.", "A random 162 steps were searched again on PET-MAD alone, about three times as hard and from another seed. In rev-vdW-DF2 its top was over 0.1 eV lower (about 14% of a typical barrier) in 24, and that much higher in 11. Only 10 of the lower ones were converged saddles that lead to the products, and those were at most 0.5 eV lower.", "As a test of the program alone, VASP made r²SCAN+rVV10 single points on the same structures for 1099 steps of smaller fragments without spin. Its barriers differed from our DFT code's by a mean 0.004 eV (0.6% of their mean size), and by at most 0.03."], "outcome": "The top is a saddle that was converged on DFT's forces, with a negative curvature along its mode. DFT relaxations from its two sides gave the structures before and after it. Those could stop at 0.05 eV/Å, so either may be a shelf and no true minimum.", "top_above_the_reactants_eV": {"r²SCAN+rVV10": 0.94, "RPBE": 0.68}, "reaction_energy_eV": {"rev-vdW-DF2": -1.55, "r²SCAN+rVV10": -1.4, "optB88-vdW": -1.49, "RPBE": -1.71, "range": "0.31 eV, 20% of their mean size (0.15 eV without RPBE)", "signs": "agree"}, "rates": {"about": "By transition-state theory, at kT/h over the highest in free energy of the top and the two sides, with no tunnelling, diffusion or count of equivalent paths. Where two fragments meet, a constant is per site, and is to be multiplied by both coverages. The adsorbate's atoms vibrate harmonically on a rigid slab, with imaginary modes and those under 50 cm⁻¹ raised to that, which understates the entropy of what is loosely bound.", "°C": [200, 300, 400], "forward": {"rev-vdW-DF2_zero_point_change_to_the_top_eV": 0.0, "rev-vdW-DF2_prefactor_over_the_top_at_300_°C_per_s": "1.4e+13", "log10_rate_constant_per_s": {"rev-vdW-DF2": [5.2, 6.6, 7.6], "r²SCAN+rVV10": [3.1, 4.9, 6.2], "optB88-vdW": [5.2, 6.6, 7.6], "RPBE": [5.8, 7.1, 8.1], "range": [2.7, 2.2, 1.9], "range_without_RPBE": [2.1, 1.7, 1.4]}}, "backward": {"rev-vdW-DF2_zero_point_change_to_the_top_eV": -0.09, "rev-vdW-DF2_prefactor_over_the_top_at_300_°C_per_s": "1.3e+10", "log10_rate_constant_per_s": {"rev-vdW-DF2": [-13.2, -9.2, -6.4], "r²SCAN+rVV10": [-13.7, -9.6, -6.7], "optB88-vdW": [-12.6, -8.7, -5.9], "RPBE": [-14.3, -10.1, -7.1], "range": [1.7, 1.4, 1.2], "range_without_RPBE": [1.1, 0.9, 0.8]}}}, "in_rev-vdW-DF2": {"apart": {"Ta(CH3)I4*": "Ta to 3 Al; I to 2 Al (×2); I to 1 Al (×2)", "H*": "H to 2 Al", "TaI4*": "Ta to 4 Al and 1 Ta; I to 2 Al (×2); I to 1 Al (×2)", "CH4*": "no bond to the slab"}, "along_the_path": {"before": {"eV_against_the_top_on_the_structures_mesh": -0.63, "parting_Ta1–C2_Å": 2.21, "forming_C2–H10_Å": 2.3, "bonded": "Ta to 2 Al; I to 1 Al (×2); I to 2 Al; H to 1 Al"}, "top": {"eV_against_the_top_on_the_structures_mesh": 0.0, "parting_Ta1–C2_Å": 2.42, "forming_C2–H10_Å": 1.42, "bonded": "Ta to 2 Al; I to 1 Al (×2); I to 2 Al; H to 1 Al"}, "after": {"eV_against_the_top_on_the_structures_mesh": -2.28, "parting_Ta1–C2_Å": 6.88, "forming_C2–H10_Å": 1.1, "bonded": "Ta to 4 Al and 1 Ta; I to 1 Al (×3); I to 2 Al"}}, "at_the_top": {"bonds_to_the_slab_Å": {"Ta1–Al(s)": [2.77, 2.82], "I7–Al(s)": [2.65], "I8–Al(s)": [2.82, 3.14], "I9–Al(s)": [2.87], "H10–Al(s)": [1.92]}, "own_bonds_Å": {"Ta1–C2": 2.42, "Ta1–I6": 2.82, "Ta1–I7": 3.08, "Ta1–I8": 2.96, "Ta1–I9": 2.89, "Ta1–H10": 1.84}, "bader_charge_e": -1.72, "bader_charges_e": {"Ta1": 1.08, "C2": -0.29, "I6": -0.45, "I7": -0.62, "I8": -0.55, "I9": -0.55}, "work_function_eV": {"clean": 4.01, "with_it": 5.0}, "largest_move_of_a_slab_atom_Å": 0.2, "wavenumbers_cm-1": "781i 18 27 27 33 51 62 71 76 78 93 100 102 117 123 130 151 212 251 398 421 873 912 1196 1366 1395 1745 2906 2999 3063", "structure_Å": "Ta1 0.00 0.00 2.29; C2 0.65 2.19 3.08; H3 1.41 2.06 3.87; H4 -0.33 2.36 3.54; H5 0.91 3.08 2.47; I6 -0.13 -0.26 5.09; I7 -1.47 -2.69 2.67; I8 -2.82 0.82 2.69; I9 2.22 -1.82 2.59; H10 1.08 1.45 1.96; Al(s) -1.15 1.17 0.06; Al(s) 1.56 0.99 0.16; Al(s) -1.15 -3.13 0.08; Al(s) -3.89 1.12 0.10; Al(s) 1.60 -3.08 0.09"}}, "run_times": ["a search for a fragment's poses with the learned potential PET-MAD (93 atoms): 515 s on 16 vCPUs (AMD EPYC).", "a search for a step's saddles with the learned potential PET-MAD (94 atoms): 1,639 s on 16 vCPUs (AMD EPYC).", "rev-vdW-DF2 search for a saddle and its ends in our DFT code, with the learned potential PET-MAD choosing the steps, 2 runs (94 atoms): 1,046 to 3,182 s each on 16 vCPUs (Intel Xeon).", "rev-vdW-DF2 relaxation of a slab in our DFT code (84 atoms): 35 s on 16 vCPUs (AMD EPYC).", "rev-vdW-DF2 single point on a slab in our DFT code, with a search for lower electronic states, 3 runs (84 to 94 atoms): 17 to 298 s each on 16 vCPUs (AMD EPYC).", "r²SCAN+rVV10 single point on a slab in our DFT code, with a search for lower electronic states, 2 runs (84 to 94 atoms): 101 to 196 s each on 16 vCPUs (AMD EPYC).", "optB88-vdW single point on a slab in our DFT code, with a search for lower electronic states, 2 runs (84 to 94 atoms): 38 to 117 s each on 16 vCPUs (AMD EPYC, Intel Xeon).", "RPBE single point on a slab in our DFT code, with a search for lower electronic states, 2 runs (84 to 94 atoms): 43 to 45 s each on 16 vCPUs (AMD EPYC).", "searches for saddles and their ends with a learned potential, and not DFT (94 atoms): 8 s on one shared H100.", "rev-vdW-DF2 force constants of an adsorbate by finite differences in our DFT code, 2 runs (94 atoms): 592 to 1,365 s each on 16 vCPUs (AMD EPYC, Intel Xeon)."]}